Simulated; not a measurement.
{"formula": "LuTc2", "space_group": "P6_3/mmc", "property": "plasma frequency and Fermi velocity", "method": {"name": "r²SCAN", "program": "The DFT code and BoltzTraP2 26.3.1", "known_error": "In our tests on 28 metals, its plasma frequencies missed the measured ones by 13% in the median and were mostly too high, most of all in the magnets Fe and FeSn, at 1.7 and 2.6 times the measured."}, "notes": ["BoltzTraP2 interpolated the bands from 512 irreducible k-points. The sums over the Fermi surface are at 300 K, without spin–orbit coupling. The plasma frequency is Drude's, unscreened. All electrons are taken to have one mean free path λ, which isn't calculated. Correlations that make electrons heavier are left out."], "structure": {"cell": {"a": 5.285, "c": 8.74}, "sites": [["Lu", "4f", "1/3", "2/3", 0.0628], ["Tc", "2a", 0, 0, 0], ["Tc", "6h", 0.8283, 0.6566, 0.25]], "relaxed_in": "r²SCAN", "starting_structure": "a calculated one from the Materials Project"}, "values": {"plasma_frequency_eV": 4.12, "rms_fermi_velocity_1e5_m_per_s": 3.17, "resistivity_times_mean_free_path_1e-16_ohm_m2": 10.9, "lowest_plasma_frequency_eV": 3.83, "highest_plasma_frequency_eV": 4.25, "resistivity_times_mean_free_path_along_best_axis_1e-16_ohm_m2": 10.5, "resistivity_times_mean_free_path_along_worst_axis_1e-16_ohm_m2": 11.8}, "ground_state": {"method": "r²SCAN", "program": "dft", "energy_above_hull_meV_per_atom": 0, "magnetic_order": "none"}, "notes_on_the_results": {"notes": ["The plasma frequency is 4.25 eV in the ab plane and 3.83 along c, with a root mean square of 4.12. On their own k-mesh, these sums have 1.14 states per eV and atom at the Fermi level.", "The resistivity times λ is 10.5 × 10⁻¹⁶ Ω m² in the ab plane and 11.8 along c, with a harmonic mean of 10.9."]}, "run_times": {"this_property": ["r²SCAN single point with band energies (12 atoms, 320 k-points, bands at 48 k-points): 25 s on 4 vCPUs (AMD EPYC).", "r²SCAN single point with band energies, 6 runs (12 atoms, 320 k-points): from 13 s (bands at 100 k-points) to 30 s (bands at 320 k-points) on 16 vCPUs (AMD EPYC), summing to 2.4 min.", "BoltzTraP2, band interpolation and Boltzmann transport, 4 runs (12 atoms, 14 bands): from 8 s (100 irreducible k-points) to 9 s (48 irreducible k-points) on 4 vCPUs (AMD EPYC), summing to 33 s.", "Together these used 42 vCPU-minutes."]}}